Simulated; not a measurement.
{"formula": "Ca3LuTi4O12", "space_group": "Pm", "property": "plasma frequency and Fermi velocity", "method": {"name": "r²SCAN+U (U = 1.4 eV on Ti)", "program": "The DFT code and BoltzTraP2 26.3.1", "known_error": "In our tests on 28 metals, its plasma frequencies missed the measured ones by 13% in the median and were mostly too high, most of all in the magnets Fe and FeSn, at 1.7 and 2.6 times the measured."}, "notes": ["BoltzTraP2 interpolated the bands from 277 irreducible k-points. The sums over the Fermi surface are at 300 K, without spin–orbit coupling. The plasma frequency is Drude's, unscreened. All electrons are taken to have one mean free path λ, which isn't calculated. Correlations that make electrons heavier are left out.", "These figures depend on the U, and this method can leave a real Mott insulator metallic.", "These are the figures of the magnetic order that is given, and can change much with that order.", "The remaining notes are on the crystal's structure and ground state.", "r²SCAN+U can choose the wrong magnetic order, or give one to a crystal that really has none."], "caution": "The crystal's structure or ground state is in some doubt; see the notes after the results.", "structure": {"cell": {"a": 5.33, "b": 7.625, "c": 5.49, "beta": 90.19}, "sites": [["Ca", "1a", 0, 0, 0], ["Ca", "1a", 0.4786, 0, 0.4939], ["Ca", "1b", 0.5024, 0.5, 0.5969], ["Lu", "1b", 0.9762, 0.5, 0.111], ["Ti", "2c", 0.4876, 0.2492, 0.0446], ["Ti", "2c", 0.9939, 0.2491, 0.5496], ["O", "1a", 0.5707, 0, 0.0675], ["O", "1a", 0.9057, 0, 0.5718], ["O", "1b", 0.0772, 0.5, 0.5119], ["O", "1b", 0.3822, 0.5, 0.0208], ["O", "2c", 0.1929, 0.2107, 0.2499], ["O", "2c", 0.2923, 0.2069, 0.7481], ["O", "2c", 0.7024, 0.3017, 0.3321], ["O", "2c", 0.7967, 0.3051, 0.8488]], "relaxed_in": "r²SCAN+U (U = 1.4 eV on Ti)", "starting_structure": "a guess, made by putting other elements into another crystal's structure, and relaxing or resizing it with learned potentials"}, "values": {"plasma_frequency_eV": 1.78, "rms_fermi_velocity_1e5_m_per_s": 2.9, "resistivity_times_mean_free_path_1e-16_ohm_m2": 45.2, "lowest_plasma_frequency_eV": 1.64, "highest_plasma_frequency_eV": 1.86, "resistivity_times_mean_free_path_along_best_axis_1e-16_ohm_m2": 42.3, "resistivity_times_mean_free_path_along_worst_axis_1e-16_ohm_m2": 51.7, "spin_polarisation_of_current_percent": 100}, "ground_state": {"method": "r²SCAN+U", "program": "dft", "energy_above_hull_meV_per_atom": 2, "magnetic_order": "ferromagnetic"}, "notes_on_the_results": {"notes": ["The plasma frequency is 1.86 eV along b, 1.84 at 2° from c and 1.64 at 2° from the normal to the bc plane, with a root mean square of 1.78.", "The resistivity times λ is 42.3 × 10⁻¹⁶ Ω m² along b, 42.7 at 2° from c and 51.7 at 2° from the normal to the bc plane, with a harmonic mean of 45.2.", "The mean plasma frequency is 1.78 eV for the majority spin and 0.01 eV for the minority spin, which add in squares. In these sums the two spins have 0.16 and 0.00 states per eV and atom. With one relaxation time, the current's spin polarisation is 100%, in favour of the majority spin.", "The remaining notes are on the crystal's structure and ground state.", "The ground state's Fermi level lies about 0.6 eV above a gap of about 2.9 eV, with 1 electron between them for every 20 atoms.", "The crystal comes out as a metal with its U, which suits insulators: a U favours moments, and an order of charges or orbitals that would open a gap can be missed."]}, "run_times": {"this_property": ["r²SCAN+U single point with band energies, 3 runs (20 atoms, 512 k-points, spin-polarised): from 3.2 min (bands at 320 k-points) to 3.5 min (bands at 108 k-points) on 16 vCPUs (Intel Xeon), summing to 10 min.", "BoltzTraP2, band interpolation and Boltzmann transport, 2 runs (20 atoms): 3 s (9 bands, 108 irreducible k-points) and 3 s (10 bands, 277 irreducible k-points) on 4 vCPUs (AMD EPYC).", "Together these used 2.7 vCPU-hours."]}}